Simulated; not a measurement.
{"formula": "MoFe2Pt", "space_group": "I-4m2", "property": "electric field gradients and quadrupole couplings", "method": {"name": "r²SCAN", "program": "dft", "known_error": "These runs use the DFT code's usual PAW data, as the ground state did."}, "notes": ["The gradients are for atoms at rest. Vzz is the tensor's principal value of largest size. A coupling is the size of eQVzz/h, for the isotope's tabulated quadrupole moment Q (Stone, IAEA, INDC(NDS)-0833, 2021). A site's number counts its element's sites in the structure's order.", "Spin–orbit coupling is left out, which can move the gradients at and beside Pt. In our tests it moved some heavy elements' by next to nothing, and Bi's in Bi₂Se₃ by over half.", "We haven't compared a gradient at Pt with measurement, so the known error doesn't cover it.", "The gradients are those of the magnetic state, whose order, uneven filling of the orbitals or slight distortion can give a site a gradient or an asymmetry that the structure's symmetry forbids. Where it makes a site's atoms differ, the largest is given. An NQR line leaves out the hyperfine field of that order, which would split it.", "The remaining notes are on the crystal's structure and ground state.", "r²SCAN puts the magnetic metals Cr, Fe and Co too low in energy beside many of their compounds, so one that has been made can seem unstable, most of all where that element is among its competing phases.", "r²SCAN can give a metal moments that are too large, or that the real one lacks, and can choose the wrong order."], "caution": "Some of these results are doubtful; see the notes after them.", "values": {"sites": {"Mo": {"Vzz_1e21_V_per_m2": 0.95, "asymmetry": 0.0, "isotope": "95Mo", "quadrupole_coupling_size_MHz": 0.506, "highest_NQR_line_MHz": 0.152}, "Fe1": {"Vzz_1e21_V_per_m2": 2.39, "asymmetry": 0.0}, "Fe2": {"Vzz_1e21_V_per_m2": -6.93, "asymmetry": 0.0}, "Pt": {"Vzz_1e21_V_per_m2": -7.18, "asymmetry": 0.0, "Vzz_axis": "along c"}}}, "structure": {"cell": {"a": 3.734, "c": 7.794}, "sites": [["Mo", "2a", 0, 0, 0], ["Fe", "2b", 0, 0, 0.5], ["Fe", "2c", 0, 0.5, 0.25], ["Pt", "2d", 0, 0.5, 0.75]], "relaxed_in": "r²SCAN", "starting_structure": "a calculated one from the Alexandria database"}, "ground_state": {"method": "r²SCAN", "program": "dft", "energy_above_hull_meV_per_atom": 154, "magnetic_order": "ferrimagnetic"}, "notes_on_the_results": {"notes": ["By Löwdin's projections in the DFT code, Pt's d orbitals hold 8.89 electrons, and dxy + dx²−y² − (dxz + dyz)/2 − dz² is +0.03, with z along the axis of Vzz. These counts move charge from anions to cations, so they compare only between sites with like neighbours, and to about 0.03 electron. A positive imbalance makes Vzz more positive, but uneven p orbitals, which aren't counted, often outweigh it.", "The gradient at Pt is what is left of large parts that cancel.", "At Mo, Fe1 and Fe2, a coarser mesh of k-points may change the gradient by up to a quarter, or by 0.04 × 10²¹ V/m² where it is small."]}, "run_times": {"this_property": ["r²SCAN single point with electric field gradients (4 atoms, 18,000 k-points, spin-polarised): 2.0 min on 16 vCPUs (Intel Xeon).", "r²SCAN single point with electric field gradients on a coarser k-mesh as a check (4 atoms, 7,776 k-points, spin-polarised): 1.8 min on 4 vCPUs (Intel Xeon).", "r²SCAN single point (4 atoms, 4,000 k-points, spin-polarised): 3.6 min on 4 vCPUs (Intel Xeon).", "Together these used 54 vCPU-minutes."]}}